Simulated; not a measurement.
{"formula": "La3IrO7", "space_group": "Cmcm", "property": "phonon spectrum", "method": {"name": "harmonic phonons by finite displacements in r²SCAN", "program": "Our DFT code for the forces and phonopy 4.13 for the interpolation, with our own scripts for the force constants and sums", "known_error": "In our tests of r²SCAN, 11 of 136 crystals with a measured structure had an imaginary mode, and in 7 crystals whose lowest mode was at 20i to 73i cm⁻¹, VASP's lay within 9 cm⁻¹ of it."}, "notes": ["The force constants are from frozen waves at 8 distinct wavevectors, on a superlattice that is at least 13 Å across.", "The k-mesh stands for a supercell 37 Å across, and not the 48 or more that we aim at in a metal, to keep within our limits on one calculation's memory and time.", "Its magnetic state has less symmetry than its space group, as has any distortion that comes with it, which can split modes, and where it makes two kinds of one named point, the softer is listed.", "The zone's boundary is listed only where a wave doubles the cell.", "The dispersion's lines are in the reciprocal axes of the conventional cell, and run from Γ up to the wave that doubles the primitive cell. A point with * is interpolated, which is least sure for the lowest branches, and can make a real mode imaginary. The moments make some equivalent directions unlike. Each line is only one of those, and its indices don't say which. Without the LO–TO splitting, its longitudinal modes may be too low at ζ = 0, and any interpolated point is less sure.", "A negative frequency is an imaginary one.", "Wavevectors q are in the reciprocal axes of the conventional cell.", "The values leave out spin–orbit coupling.", "The remaining notes are on the crystal's structure and ground state.", "The ground state's band edges weren't searched for again with spin–orbit coupling, so its gap with that may be too wide. The ground state's two gaps alone don't show whether spin–orbit coupling has inverted the bands.", "The magnetic orders were compared without spin–orbit coupling, which is strong on Ir, and can change which is lowest.", "r²SCAN can choose the wrong magnetic order, or give one to a crystal that really has none."], "caution": "Some of these results are doubtful; see the notes after them.", "structure": {"cell": {"a": 11.26, "b": 7.448, "c": 7.61}, "sites": [["La", "4a", 0, 0, 0], ["La", "8g", 0.2209, 0.3153, 0.25], ["Ir", "4b", 0, 0.5, 0], ["O", "4c", 0, 0.4112, 0.25], ["O", "8g", 0.13, 0.0309, 0.25], ["O", "16h", 0.1249, 0.3198, 0.5418]], "relaxed_in": "r²SCAN", "starting_structure": "a calculated one from the Materials Project"}, "values": {"has_imaginary_modes": true, "most_imaginary_frequency_cm-1": -333, "most_imaginary_at": "q = (1/2, 1/2, 0)", "highest_frequency_cm-1": 656, "optical_frequencies_at_gamma_cm-1": [-281, -3, 33, 67, 82, 87, 95, 101, 105, 110, 113, 118, 124, 127, 129, 140, 147, 158, 159, 177, 187, 190, 206, 218, 239, 253, 263, 271, 273, 274, 287, 288, 289, 318, 319, 326, 331, 334, 337, 348, 349, 350, 363, 366, 380, 395, 400, 422, 422, 441, 442, 469, 483, 499, 501, 513, 537, 543, 551, 570, 596, 619, 656], "frequencies_at_zone_boundary_cm-1": {"q = (1/2, 1/2, 0)": [-333, -84, 42, 48, 59, 62, 64, 74, 80, 99, 105, 106, 108, 112, 114, 127, 128, 130, 136, 137, 160, 162, 171, 172, 184, 197, 219, 248, 257, 262, 269, 284, 288, 288, 292, 307, 310, 311, 314, 333, 344, 344, 354, 363, 364, 366, 377, 387, 390, 395, 404, 420, 428, 454, 468, 481, 504, 518, 522, 546, 551, 570, 581, 618, 619, 640], "q = (1, 0, 0)": [-300, -231, -14, 39, 71, 75, 76, 78, 85, 89, 90, 102, 105, 106, 107, 112, 127, 136, 141, 144, 147, 151, 157, 175, 181, 182, 195, 238, 256, 260, 269, 270, 279, 281, 282, 283, 292, 293, 333, 335, 339, 340, 357, 361, 362, 367, 367, 380, 392, 392, 406, 430, 454, 458, 485, 490, 497, 524, 525, 543, 570, 579, 591, 615, 617, 641], "q = (1, 0, 1/2)": [-194, -194, 30, 30, 72, 72, 87, 87, 90, 90, 99, 99, 111, 111, 119, 119, 134, 134, 137, 137, 163, 163, 165, 165, 170, 170, 208, 208, 254, 254, 271, 271, 281, 281, 290, 290, 304, 304, 332, 332, 340, 340, 357, 357, 364, 364, 393, 393, 399, 399, 424, 424, 450, 450, 451, 451, 499, 499, 573, 573, 586, 586, 601, 601, 615, 615], "q = (1/2, 1/2, 1/2)": [-160, -160, 47, 47, 71, 71, 88, 88, 92, 92, 99, 99, 116, 116, 129, 129, 137, 137, 144, 144, 157, 157, 167, 167, 188, 188, 229, 229, 262, 262, 271, 271, 288, 288, 290, 290, 307, 307, 335, 335, 348, 348, 360, 360, 371, 371, 380, 380, 397, 397, 428, 428, 431, 431, 469, 469, 497, 497, 532, 532, 592, 592, 597, 597, 619, 619], "q = (0, 0, 1/2)": [-95, -95, 24, 24, 57, 57, 69, 69, 99, 99, 107, 107, 113, 113, 136, 136, 137, 137, 150, 150, 160, 160, 169, 169, 204, 204, 221, 221, 263, 263, 278, 278, 284, 284, 299, 299, 304, 304, 334, 334, 350, 350, 351, 351, 355, 355, 380, 380, 410, 410, 419, 419, 448, 448, 485, 485, 488, 488, 507, 507, 545, 545, 599, 599, 630, 630]}, "dispersion_cm-1": {"(ζ, 0, 0)": {"ζ = 0": [-282, -3, 0, 0, 0, 33, 67, 82, 87, 95, 101, 105, 110, 113, 118, 124, 127, 129, 140, 147, 158, 159, 177, 187, 190, 206, 218, 239, 253, 263, 271, 273, 274, 287, 288, 289, 318, 319, 326, 331, 334, 337, 348, 349, 350, 363, 366, 380, 395, 400, 422, 422, 441, 442, 469, 483, 499, 501, 513, 537, 543, 551, 570, 596, 619, 656], "ζ = 1/2*": [-290, -136, -10, 31, 43, 58, 76, 80, 85, 85, 95, 105, 108, 108, 110, 111, 136, 137, 142, 149, 161, 167, 168, 169, 182, 199, 207, 227, 242, 264, 267, 273, 276, 283, 285, 302, 303, 304, 320, 335, 335, 339, 346, 350, 361, 365, 377, 379, 393, 396, 413, 417, 450, 451, 474, 487, 506, 507, 519, 519, 563, 570, 590, 600, 618, 651], "ζ = 1": [-300, -231, -14, 39, 71, 75, 76, 78, 85, 89, 90, 102, 105, 106, 107, 112, 127, 136, 141, 144, 147, 151, 157, 175, 181, 182, 195, 238, 256, 260, 269, 270, 279, 281, 282, 283, 292, 293, 333, 335, 339, 340, 357, 361, 362, 367, 367, 380, 392, 392, 406, 430, 454, 458, 485, 490, 497, 524, 525, 543, 570, 579, 591, 615, 617, 641]}, "(0, ζ, 0)": {"ζ = 0": [-282, -3, 0, 0, 0, 33, 67, 82, 87, 95, 101, 105, 110, 113, 118, 124, 127, 129, 140, 147, 158, 159, 177, 187, 190, 206, 218, 239, 253, 263, 271, 273, 274, 287, 288, 289, 318, 319, 326, 331, 334, 337, 348, 349, 350, 363, 366, 380, 395, 400, 422, 422, 441, 442, 469, 483, 499, 501, 513, 537, 543, 551, 570, 596, 619, 656], "ζ = 1/2*": [-328, -86, 43, 51, 54, 55, 64, 88, 89, 90, 104, 104, 106, 110, 114, 124, 126, 138, 142, 151, 154, 155, 161, 173, 181, 193, 221, 248, 260, 265, 272, 273, 278, 287, 298, 300, 302, 318, 335, 338, 348, 348, 350, 353, 363, 367, 375, 382, 386, 395, 402, 424, 428, 440, 467, 494, 517, 521, 523, 528, 569, 569, 584, 615, 618, 634], "ζ = 1": [-300, -231, -14, 39, 71, 75, 76, 78, 85, 89, 90, 102, 105, 106, 107, 112, 127, 136, 141, 144, 147, 151, 157, 175, 181, 182, 195, 238, 256, 260, 269, 270, 279, 281, 282, 283, 292, 293, 333, 335, 339, 340, 357, 361, 362, 367, 367, 380, 392, 392, 406, 430, 454, 458, 485, 490, 497, 524, 525, 543, 570, 579, 591, 615, 617, 641]}, "(0, 0, ζ)": {"ζ = 0": [-282, -3, 0, 0, 0, 33, 67, 82, 87, 95, 101, 105, 110, 113, 118, 124, 127, 129, 140, 147, 158, 159, 177, 187, 190, 206, 218, 239, 253, 263, 271, 273, 274, 287, 288, 289, 318, 319, 326, 331, 334, 337, 348, 349, 350, 363, 366, 380, 395, 400, 422, 422, 441, 442, 469, 483, 499, 501, 513, 537, 543, 551, 570, 596, 619, 656], "ζ = 1/4*": [-217, 15, 24, 35, 35, 41, 59, 79, 94, 95, 105, 110, 110, 112, 126, 126, 136, 136, 145, 145, 151, 155, 180, 190, 194, 196, 214, 235, 260, 268, 269, 279, 279, 292, 293, 300, 308, 317, 317, 331, 333, 343, 348, 351, 354, 370, 379, 382, 385, 402, 423, 424, 427, 469, 471, 484, 487, 500, 507, 526, 544, 549, 579, 607, 616, 648], "ζ = 1/2": [-95, -95, 24, 24, 57, 57, 69, 69, 99, 99, 107, 107, 113, 113, 136, 136, 137, 137, 150, 150, 160, 160, 169, 169, 204, 204, 221, 221, 263, 263, 278, 278, 284, 284, 299, 299, 304, 304, 334, 334, 350, 350, 351, 351, 355, 355, 380, 380, 410, 410, 419, 419, 448, 448, 485, 485, 488, 488, 507, 507, 545, 545, 599, 599, 630, 630]}}, "density_of_states": {"bin_width_cm-1": 40, "percent_of_modes": [2, 6, 11, 10, 7, 3, 7, 8, 9, 8, 5, 4, 4, 3, 4, 4, 1], "percent_imaginary": 3.1}, "mean_frequency_cm-1": null, "zero_point_energy_meV_per_atom": null, "vibrational_entropy_J_per_K_mol_atoms": null, "isochoric_heat_capacity_J_per_K_mol_atoms": null}, "ground_state": {"method": "r²SCAN", "program": "our DFT code", "energy_above_hull_meV_per_atom": 0, "magnetic_order": "antiferromagnetic"}, "notes_on_the_results": {"notes": ["With so small a gap the electrons are smeared by 0.15 eV, as a metal's are, which can put some of them across it.", "The band gap in r²SCAN is too small for Born charges, so the LO–TO splitting is left out near Γ, and the top of each band of modes may be too low. So may the highest frequency, and any gap between the bands may be too wide or not be real.", "There are imaginary modes at 8 of the 8 wavevectors that were calculated. The lowest calculated mode is 333i cm⁻¹ at q = (1/2, 1/2, 0). It has 89% of its kinetic energy on O and 11% on La. O moves furthest. So the crystal, as calculated, would distort at 0 K.", "The sums over the modes don't count as values, since they need every mode to be real. With every imaginary mode, which is 3.1% of all, taken as a real one of the same size, the sums over the zone give a mean frequency of 289 cm⁻¹, a zero-point energy of 53.8 meV per atom, and at 298 K an entropy of 24.4 and a heat capacity of 20.6 J/(K·mol of atoms).", "In a magnet with a gap, an imaginary mode of over half the spectrum's highest frequency may mean that the electrons' calculated state is itself unstable, or nearly so, to another order of charges or orbitals. Its size may then be far off, and it needn't show that the real crystal distorts.", "The forces are those of its calculated antiferromagnetic order at 0 K.", "The remaining notes are on the crystal's structure and ground state.", "Without a U, the gap in r²SCAN of a compound with moments on an open d shell can be several times too narrow.", "By the formula's charges, its Ir has four 5d electrons, and in an octahedron spin–orbit coupling usually leaves such an ion with no moment (J = 0). So the real crystal may well have no moments on Ir, and no order of them. In our tests K₂OsBr₆ and Ba₂YIrO₆ kept their moments even with the coupling, though both are really non-magnetic (Warzanowski et al., doi:10.1103/PhysRevB.108.125120, 2023; and Hammerath et al., arXiv:1707.06027, 2017)."]}, "run_times": {"this_property": ["Our DFT code, r²SCAN single point, 176 runs (spin-polarised): from 91 s (44 atoms, 64 k-points) to 11 min (88 atoms, 32 k-points) on 16 vCPUs, summing to 8.4 h.", "phonopy, phonon spectrum and thermal properties from given force constants (22 atoms): 3 s on 4 vCPUs (Intel Xeon).", "phonopy, phonon density of states from given force constants (22 atoms): 2 s on 4 vCPUs (Intel Xeon).", "phonopy, phonon dispersion from given force constants (22 atoms): 2 s on 4 vCPUs (Intel Xeon).", "Together these used 135 vCPU-hours."]}}